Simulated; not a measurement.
{"what": "The passage of one Ca atom through graphene with a six-atom hole (one ring) whose 6 rim atoms are replaced by N.", "series": ["Metals through graphene with a six-atom hole (one ring) whose 6 rim atoms are replaced by N (the metal changes)", "Ca through openings in graphene (the opening changes)"], "method": "Plane-wave PAW DFT in our DFT code, with a smooth cutoff about 510 eV, Gaussian smearing of 0.05 eV, a dipole correction and a search for lower electronic states at each minimum and top. Structures, and every value that names no other method, are from r²SCAN+rVV10 on a shifted 2×2 k-mesh, at its own lattice constant. The values of HSE06+rVV10, rev-vdW-DF2, RPBE are single points at those structures, and not their own minima or saddles. HSE06's rVV10 has our DFT code's own fitted damping. RPBE has no dispersion. Each value under energies includes the change that r²SCAN+rVV10 gave on a shifted 4×4 k-mesh. The periodic cell is neutral, with one guest, and the sheet free-standing, with no substrate, metal film or field. Energies are static, with no zero-point or thermal terms, and with collinear spin and no spin–orbit coupling.", "search": "The learned potential PET-MAD-S 1.6 proposed the structures: it dropped the atom on up to ten spots of each face (or of one, where they're alike) and put it at 16 random places in the sheet, all within 3.4 Å of the defect's middle. The minima and tops given here were then relaxed in r²SCAN+rVV10, with every atom free and the cell fixed, the tops by a climbing elastic band. The atom was also dropped into the widest channel in r²SCAN+rVV10 itself. The path is the lowest over all those hops, which may be joined through copies by symmetry. Hops that looked far lower than the highest weren't climbed. No path was tried on which the atom stays behind in place of one of the sheet's, so a lower route may exist.", "lab_check": "The barriers are unchecked, as we found no measured one for a metal's passage through a known opening. Against related measurements, mostly on supported sheets or bulk crystals, r²SCAN+rVV10 missed two of our marks. Taking a top under the free atom's energy plus 0.3 eV as passable, it gave 4 of 5 reported outcomes (3 of them inferred with DFT's help), but not the only one that was blocked, Au at bilayer silica. For K on graphene it gave a binding 46% (0.46 eV) stronger, and a height just over 7% lower, than those on graphite, against marks of 25% and 7%. It met our marks on 6 bond lengths in graphene's holes (1.2% off on average; 4 are EXAFS fits of N-doped carbon powders) and on adatoms' sites and magnetism (5 of 6 right, but not Co's site).", "known_errors": "The search can miss a lower path or minimum. A second one, with other random starts and twice the effort, moved 5 of 58 random cases' barriers by over 0.1 eV: one down by 0.4 eV (53%), and four up by 8 to 14%. Another learned potential led DFT to a barrier over 0.1 eV lower in 2 of 27 (by 4 to 5%), and to such a deeper minimum in 1 of 28 (by 7% of its binding). Cells about twice as large moved 10 barriers by 0.05 eV on average (1.5% of their mean, but 45% of the smallest), and their binding energies by up to 7%, though the cases that depend most on the k-mesh weren't among them. In 4 cases VASP, on the same structures, differed by up to 0.02 eV in the barrier (at most 8%) and up to 0.13 eV in the binding energy (29% of that one).", "definitions": "A minimum counts if the guest has pulled none of the sheet's atoms from its place and lies within 4.2 Å of the defect's axis, or else only where no other was found. A landing is the lowest such one that an atom dropped from that side relaxed into, which can lie within the sheet, or at which the proposed paths stopped at over 0.5 Å from the middle on that side, if the way from there has the same top. A barrier is the path's top over that landing, so it leaves out the energy to get away again afterwards. The binding energy is the free atom's and the empty sheet's, less that of the deepest minimum that counts, which needn't lie on the path. A height is over the sheet's middle plane, as that lies about the atom. The solid metal is fcc Ca.", "empty_sheet": {"cell": "C60N6", "unstrained_lattice_constant_A": 2.455, "faces_are_alike": true, "widest_straight_channel_radius_to_the_nuclei_A": 2.84, "buckling_A": 0.01, "cell_moment_muB": {"r²SCAN+rVV10": 0.0, "HSE06+rVV10": 0.0, "rev-vdW-DF2": 0.0, "RPBE": 0.0}, "work_function_of_the_upper_face_eV": 4.77, "about": "This is the lowest form that was found from starts near the plain cut. One whose atoms have hopped to other sites could be lower.", "largest_move_as_the_opening_relaxed_A": 0.07}, "free_atom_moment_muB": {"r²SCAN+rVV10": 0.0, "HSE06+rVV10": 0.0, "rev-vdW-DF2": 0.0, "RPBE": 0.0}, "outcome": "From above the atom relaxes as far as it does from below, so no barrier was found on the way in. What holds it back is the depth of its minimum. In r²SCAN+rVV10 the opening holds the atom 6.3 eV more tightly than the perfect sheet does, so getting away costs more than passing.", "energies": {"barrier_from_above_eV": {"r²SCAN+rVV10": 0.0}, "binding_energy_eV": {"r²SCAN+rVV10": 7.5, "HSE06+rVV10": 6.91, "rev-vdW-DF2": 7.04, "RPBE": 6.49}, "deepest_minimum_over_the_solid_metal_eV": {"r²SCAN+rVV10": -5.26}, "deepest_minimum_over_an_adatom_on_the_perfect_sheet_eV": {"r²SCAN+rVV10": -6.3, "HSE06+rVV10": -6.01, "rev-vdW-DF2": -6.13, "RPBE": -6.14}}, "agreement": {"binding_energy": "The 4 functionals span 1.01 eV (13% of r²SCAN+rVV10's value), and agree on the sign."}, "landing_from_above": {"height_A": -0.0, "nearest_neighbours_A": {"N": [2.79, 2.8, 2.8, 2.8, 2.81, 2.81]}, "guest_hirshfeld_moment_muB": 0.01, "guest_bader_charge_e": 1.7, "largest_move_of_a_sheet_atom_A": 0.04, "cell_moment_muB": {"r²SCAN+rVV10": 0.61, "HSE06+rVV10": 1.0, "rev-vdW-DF2": 0.0, "RPBE": 0.0}, "about_the_moments": "On the finer k-mesh r²SCAN+rVV10 gives the cell 0.0 μB, so these moments, and the splitting of any levels, come partly from the coarser one.", "work_function_of_the_upper_face_eV": 3.78}, "structures": {"about": "Cartesian positions in Å, from r²SCAN+rVV10, of the guest and of 24 of the sheet's atoms about its way.", "cell": [[14.728, 0.0, 0.0], [-7.364, 12.755, 0.0], [0.0, 0.0, 14.0]], "empty": ["C -1.16 3.50 0.00", "N 0.00 2.84 0.00", "C 2.45 -2.76 0.00", "C 3.66 -3.53 0.00", "N 2.46 -1.42 0.00", "N 2.46 1.42 -0.01", "C 3.62 0.74 -0.01", "C 1.16 3.50 -0.01", "C 2.45 2.76 -0.01", "C 3.62 -0.74 -0.01", "C 4.89 -1.41 -0.01", "C -3.67 -3.53 0.00", "C -4.89 -1.41 0.00", "C -3.62 0.74 0.01", "C -1.22 -4.94 0.01", "C -2.45 -2.76 0.01", "C -1.16 -3.50 0.01", "C -3.62 -0.74 0.01", "N -2.46 -1.42 0.01", "N -2.46 1.42 0.00", "C -2.45 2.76 0.00", "C 1.22 -4.94 0.00", "N 0.00 -2.84 0.00", "C 1.16 -3.50 0.00"], "landing_from_above": ["Ca 0.00 -0.01 0.00", "C -1.17 3.49 0.01", "N 0.00 2.80 0.01", "C 2.44 -2.76 0.00", "C 3.66 -3.52 0.01", "N 2.43 -1.40 0.00", "N 2.42 1.40 0.00", "C 3.61 0.73 -0.01", "C 1.17 3.49 0.01", "C 2.44 2.76 0.00", "C 3.61 -0.73 -0.01", "C 4.88 -1.41 -0.01", "C -3.66 -3.52 0.00", "C -4.88 -1.41 -0.01", "C -3.61 0.73 -0.01", "C -1.22 -4.93 0.00", "C -2.44 -2.76 0.00", "C -1.17 -3.49 0.00", "C -3.61 -0.73 -0.01", "N -2.42 -1.40 -0.01", "N -2.43 1.40 -0.01", "C -2.44 2.76 0.00", "C 1.22 -4.93 0.00", "N 0.00 -2.80 0.00", "C 1.17 -3.49 0.00"]}, "run_times": ["relaxation with r²SCAN+rVV10 in our DFT code (2 atoms): 4 s on 8 vCPUs (AMD EPYC).", "starting structures, relaxed by the learned potential PET-MAD-S 1.6 (66 atoms): 56 s on 4 vCPUs (AMD EPYC).", "r²SCAN+rVV10 relaxations in our DFT code, with searches for lower electronic states, 7 runs (66 to 67 atoms): 69 to 280 s each on 16 vCPUs (AMD EPYC, Intel Xeon).", "a search for resting places and paths, by the learned potential PET-MAD-S 1.6 (67 atoms): 127 s on 8 vCPUs (AMD EPYC).", "single points in our DFT code, with searches for lower electronic states, by r²SCAN+rVV10, rev-vdW-DF2, RPBE, 3 runs (1 to 67 atoms): 54 to 350 s each on 16 vCPUs (AMD EPYC).", "HSE06+rVV10 single point in our DFT code, started from r²SCAN+rVV10's, with searches for lower electronic states (67 atoms): 38 s on one H100.", "HSE06+rVV10 single point in our DFT code, started from r²SCAN+rVV10's, with searches for lower electronic states, 2 runs (1 to 66 atoms): 23 to 32 s each on one H200.", "r²SCAN+rVV10 relaxation of the solid metal in our DFT code (1 atoms): 44 s on 8 vCPUs (AMD EPYC)."]}